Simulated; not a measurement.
{"material": "Ag/Ir", "family": "boundaries between two metals", "design": {"metal": "Ag", "partner": "Ir"}, "subject": "The boundary between the closest-packed planes of two metals", "method": "The DFT code: r²SCAN with PAW at 420 eV and Gaussian smearing of 0.2 eV, extrapolated to none, with Fe, Co and Ni ferromagnetic. A periodic stack has five closest-packed layers of each metal, in the smallest cell of any rotation that matches within 3%, or else 5%. The learned potential PET-OMat picks the best of 16 translations and sets the stack's period, and DFT then relaxes the atoms. Co is fcc. The clean faces are slabs of eight layers.", "check_against_measurements": {"summary": "Seven pairs were compared with values from hot multilayers and particles: Ag/Ni (0.76 J/m² for epitaxial layers, Josell 1993, or 0.44, Lewis 2000, while ours is turned by 30°), Ag/Co and Ag/Fe (An 2002 and 2003), Al/Pb (Shi 2002), Cu/Co (Watanabe 2008), Cu/Fe (0.52 to 3.3, Monzen 2002 and others) and Cu/Mo (only the geometric mean of an estimate of 0.5 to 2.0, Yeom 2024). The change between two pairs was 0.19 J/m² off, against 0.51 for predicting no change, but for the two pairs that were measured lowest, ours were 4.0 and 2.1 times the values for the same planes. No pair with Au or an hcp metal was checked, and nor was the work of separation.", "properties": {"energy of the boundary between the two metals": {"bar": "missed, with an error of 0.58 in the logarithm of the ratio between two pairs, against a bar of 0.45 and 1.07 for predicting no change, though it met an easier bar of 0.30 J/m² in their difference", "least_change_taken_as_resolved": "0.3 J/m²"}}}, "limits": "The boundary is abrupt, clean and at 0 K, and whether the two metals would mix or react there isn't tested. Its rotation is the one that gives a small cell, which needn't be the lowest in energy, and a real film may choose another. The result is the mean of the stack's two boundaries.", "values": [{"property": "energy of the boundary between the two metals", "value": 1.067, "unit": "J/m²"}, {"property": "work of separation", "value": 2.364, "unit": "J/m²"}], "report": "Ag is fcc, with neighbours 2.903 Å apart in its (111) plane, whose clean face costs 0.91 J/m².\nIr is fcc, with neighbours 2.718 Å apart in its (111) plane, whose clean face costs 2.52 J/m².\nThe joint's cell sets 12 Ag against 13 Ir in each of five layers. To fit, their closest-packed rows are turned 16° apart, and they share a mismatch of 2.6%. The learned potential PET-OMat found and first relaxed its structure, and r²SCAN in the DFT code relaxed its atoms further if its forces asked for that. The stack's period is the potential's, and DFT's stress corrects the energy for it.\nAt 0 K the boundary costs 1.07 J/m² over the equally strained crystals. Parting it into the two unstrained, clean faces takes 2.36 J/m².", "cells": [{"cell": "periodic stack of the two metals", "k_mesh": [4, 4, 2], "energy_eV": -1232890.7954012249, "stress_GPa": [[4.5416, 0.0349, -0.0027], [0.0349, 4.5441, 0.0198], [-0.0027, 0.0198, -0.5675]], "total_site_moment_bohr_magnetons": 0.0, "start_made_by": "relaxation in the learned potential PET-OMat", "start_angstrom": {"symbols": ["Ag", "Ag", "Ag", "Ag", "Ag", "Ag", "Ag", "Ag", "Ag", "Ag", "Ag", "Ag", "Ag", "Ag", "Ag", "Ag", "Ag", "Ag", "Ag", "Ag", "Ag", "Ag", "Ag", "Ag", "Ag", "Ag", "Ag", "Ag", "Ag", "Ag", "Ag", "Ag", "Ag", "Ag", "Ag", "Ag", "Ag", "Ag", "Ag", "Ag", "Ag", "Ag", "Ag", "Ag", "Ag", "Ag", "Ag", "Ag", "Ag", "Ag", "Ag", "Ag", "Ag", "Ag", "Ag", "Ag", "Ag", "Ag", "Ag", "Ag", "Ir", "Ir", "Ir", "Ir", "Ir", "Ir", "Ir", "Ir", "Ir", "Ir", "Ir", "Ir", "Ir", "Ir", "Ir", "Ir", "Ir", "Ir", "Ir", "Ir", "Ir", "Ir", "Ir", "Ir", "Ir", "Ir", "Ir", "Ir", "Ir", "Ir", "Ir", "Ir", "Ir", "Ir", "Ir", "Ir", "Ir", "Ir", "Ir", "Ir", "Ir", "Ir", "Ir", "Ir", "Ir", "Ir", "Ir", "Ir", "Ir", "Ir", "Ir", "Ir", "Ir", "Ir", "Ir", "Ir", "Ir", "Ir", "Ir", "Ir", "Ir", "Ir", "Ir", "Ir", "Ir"], "cell": [[9.927873, 0.0, 0.0], [4.963936, 8.59779, 0.0], [0.123532, 0.344263, 23.265376]], "positions": [[12.475217, 7.292829, -0.012714], [11.694995, 5.749307, 2.409353], [10.842522, 4.304311, 4.769664], [12.507488, 7.158231, 7.226653], [11.579112, 5.712712, 9.633962], [10.109585, 5.763485, 0.075961], [9.199198, 4.279414, 2.371673], [8.343142, 2.84656, 4.737869], [10.004199, 5.724741, 7.23314], [9.082871, 4.221973, 9.574605], [10.099622, 2.854055, -0.091177], [9.182845, 1.427592, 2.294372], [8.362237, -0.00614, 4.753316], [9.989585, 2.859698, 7.111143], [9.187985, 1.325094, 9.466481], [7.543716, 7.038517, 0.050845], [6.711485, 5.69421, 2.38713], [5.872597, 4.284879, 4.771035], [7.550967, 7.149833, 7.182378], [6.77601, 5.72395, 9.612167], [7.635092, 4.247441, -0.037863], [6.683304, 2.85416, 2.338849], [5.860112, 1.428958, 4.787116], [7.516572, 4.271795, 7.184055], [6.661634, 2.79638, 9.60969], [7.479932, 1.507652, -0.072798], [6.700836, 0.011989, 2.396785], [5.883569, -1.433132, 4.835588], [7.510404, 1.413108, 7.164388], [6.764483, -0.076006, 9.631643], [5.099518, 5.679716, -0.079439], [4.224286, 4.303375, 2.34605], [3.386386, 2.884507, 4.75698], [5.071365, 5.72636, 7.183522], [4.189389, 4.361591, 9.6133], [4.950661, 2.851171, -0.074249], [4.192431, 1.442689, 2.395559], [3.392474, -0.004135, 4.793516], [5.03595, 2.880156, 7.185449], [4.199977, 1.555138, 9.578847], [4.959508, 0.026615, 0.08546], [4.22492, -1.445384, 2.450916], [3.400142, -2.890661, 4.80542], [5.047365, 0.008196, 7.234941], [4.251399, -1.348829, 9.636872], [2.608881, 4.383262, -0.068036], [1.744314, 2.879433, 2.319576], [0.90897, 1.436838, 4.712047], [2.564115, 4.323709, 7.175097], [1.637715, 2.915999, 9.475059], [2.482281, 1.3313, -0.043865], [1.73171, -0.016459, 2.3556], [0.926786, -1.446256, 4.755649], [2.566744, 1.455264, 7.121445], [1.82736, 0.059823, 9.474197], [0.03672, -0.048952, -0.088737], [-0.725934, -1.440996, 2.338686], [-1.553024, -2.855668, 4.784306], [0.100134, -0.015933, 7.111191], [-0.622283, -1.481542, 9.573144], [23.036477, 15.072671, 12.043981], [21.897563, 13.985588, 14.199857], [20.767369, 12.883698, 16.406977], [23.037566, 15.100673, 18.602416], [21.890221, 14.032889, 20.765827], [22.318694, 12.469329, 12.0317], [21.160622, 11.352135, 14.200069], [20.01587, 10.234912, 16.403091], [22.286363, 12.454885, 18.616913], [21.178839, 11.324686, 20.768251], [21.533579, 9.82032, 12.044311], [20.388277, 8.690713, 14.190515], [19.239035, 7.589303, 16.399083], [21.551331, 9.792899, 18.61153], [20.415624, 8.665385, 20.727896], [20.348209, 14.428441, 12.032056], [19.246697, 13.307507, 14.199519], [18.100543, 12.210968, 16.403733], [20.369348, 14.42548, 18.609539], [19.239373, 13.313909, 20.786436], [19.638138, 11.744211, 12.03128], [18.498601, 10.660251, 14.203222], [17.333338, 9.572004, 16.407805], [19.637994, 11.784913, 18.608143], [18.529833, 10.679341, 20.758933], [18.835366, 9.082162, 12.048718], [17.698748, 8.01552, 14.202434], [16.554319, 6.931497, 16.405201], [18.878378, 9.144161, 18.601154], [17.729469, 8.077964, 20.735937], [17.733148, 13.745104, 12.044376], [16.586721, 12.650968, 14.201915], [15.423413, 11.557804, 16.411556], [17.713529, 13.741816, 18.608204], [16.537562, 12.64905, 20.766016], [16.972382, 11.077827, 12.079539], [15.802555, 10.01241, 14.215044], [14.650415, 8.913133, 16.411536], [16.962057, 11.118712, 18.616696], [15.822046, 10.040638, 20.782622], [16.143644, 8.466562, 12.08093], [15.0132, 7.36034, 14.204465], [13.885365, 6.260232, 16.401921], [16.178072, 8.483655, 18.613735], [15.03854, 7.384699, 20.767393], [15.095224, 13.101467, 12.04836], [13.898404, 12.02268, 14.204501], [12.752499, 10.904387, 16.411963], [15.026978, 13.093294, 18.612186], [13.861512, 12.003589, 20.777969], [14.295022, 10.489572, 12.080809], [13.123585, 9.372724, 14.202981], [11.984965, 8.247939, 16.401056], [14.276656, 10.455152, 18.62446], [13.147963, 9.312177, 20.776807], [13.480435, 7.853895, 12.049192], [12.362979, 6.704408, 14.190111], [11.219308, 5.598217, 16.398316], [13.5076, 7.790456, 18.614147], [12.338346, 6.658483, 20.756679], [10.839827, 7.147853, 12.021739], [9.694523, 6.046555, 14.190341], [8.543177, 4.951408, 16.40712], [10.839805, 7.129677, 18.59972], [9.654024, 6.049294, 20.728952]]}, "relaxed_by_dft_angstrom": {"symbols": ["Ag", "Ag", "Ag", "Ag", "Ag", "Ag", "Ag", "Ag", "Ag", "Ag", "Ag", "Ag", "Ag", "Ag", "Ag", "Ag", "Ag", "Ag", "Ag", "Ag", "Ag", "Ag", "Ag", "Ag", "Ag", "Ag", "Ag", "Ag", "Ag", "Ag", "Ag", "Ag", "Ag", "Ag", "Ag", "Ag", "Ag", "Ag", "Ag", "Ag", "Ag", "Ag", "Ag", "Ag", "Ag", "Ag", "Ag", "Ag", "Ag", "Ag", "Ag", "Ag", "Ag", "Ag", "Ag", "Ag", "Ag", "Ag", "Ag", "Ag", "Ir", "Ir", "Ir", "Ir", "Ir", "Ir", "Ir", "Ir", "Ir", "Ir", "Ir", "Ir", "Ir", "Ir", "Ir", "Ir", "Ir", "Ir", "Ir", "Ir", "Ir", "Ir", "Ir", "Ir", "Ir", "Ir", "Ir", "Ir", "Ir", "Ir", "Ir", "Ir", "Ir", "Ir", "Ir", "Ir", "Ir", "Ir", "Ir", "Ir", "Ir", "Ir", "Ir", "Ir", "Ir", "Ir", "Ir", "Ir", "Ir", "Ir", "Ir", "Ir", "Ir", "Ir", "Ir", "Ir", "Ir", "Ir", "Ir", "Ir", "Ir", "Ir", "Ir", "Ir", "Ir"], "cell": [[9.927873, 0.0, 0.0], [4.963936, 8.59779, 0.0], [0.123532, 0.344263, 23.265376]], "positions": [[12.474948, 7.280956, 0.015022], [11.692764, 5.744444, 2.419085], [10.842133, 4.304164, 4.771115], [12.504257, 7.158785, 7.212539], [11.58288, 5.71178, 9.607612], [10.098503, 5.756015, 0.097493], [9.195911, 4.278196, 2.384041], [8.343862, 2.846399, 4.739346], [10.00599, 5.726816, 7.219926], [9.089499, 4.237597, 9.545147], [10.094711, 2.85281, -0.066641], [9.183161, 1.427375, 2.305876], [8.361461, -0.005098, 4.753431], [9.992095, 2.862223, 7.104592], [9.190197, 1.34033, 9.445838], [7.541683, 7.056928, 0.074695], [6.708351, 5.697696, 2.396536], [5.873288, 4.284864, 4.770571], [7.549171, 7.14891, 7.172047], [6.765906, 5.730094, 9.580052], [7.628715, 4.25601, -0.008416], [6.685381, 2.855015, 2.351195], [5.860009, 1.427992, 4.786337], [7.517019, 4.275672, 7.171474], [6.671575, 2.800876, 9.578335], [7.485735, 1.5054, -0.048009], [6.702357, 0.010694, 2.407186], [5.882555, -1.432985, 4.831085], [7.511124, 1.415763, 7.154568], [6.762283, -0.07193, 9.605106], [5.093653, 5.685669, -0.044356], [4.223542, 4.302748, 2.362935], [3.385111, 2.88336, 4.760355], [5.068055, 5.723968, 7.171839], [4.189778, 4.350828, 9.58165], [4.962348, 2.853716, -0.038764], [4.195768, 1.443462, 2.40546], [3.392156, -0.003749, 4.79209], [5.038637, 2.877561, 7.173549], [4.210598, 1.540828, 9.549991], [4.974474, 0.022269, 0.105379], [4.22393, -1.44486, 2.458093], [3.400023, -2.888818, 4.802358], [5.048301, 0.005147, 7.221197], [4.24618, -1.35167, 9.610496], [2.606319, 4.371434, -0.033394], [1.742017, 2.876978, 2.335266], [0.907347, 1.435786, 4.717462], [2.565926, 4.322226, 7.166402], [1.650755, 2.908423, 9.454371], [2.492303, 1.338488, -0.012597], [1.730652, -0.013493, 2.3703], [0.925979, -1.445655, 4.757716], [2.568344, 1.451306, 7.114941], [1.813049, 0.055226, 9.453956], [0.038809, -0.045691, -0.062413], [-0.727606, -1.440194, 2.351593], [-1.554374, -2.854742, 4.784973], [0.096765, -0.01581, 7.103842], [-0.641263, -1.482969, 9.543252], [23.041272, 15.074685, 12.03969], [21.901585, 13.984249, 14.197623], [20.76787, 12.883023, 16.406119], [23.043834, 15.094059, 18.603444], [21.894263, 14.0155, 20.767264], [22.311458, 12.461023, 12.028021], [21.159525, 11.347618, 14.198908], [20.013077, 10.234418, 16.403278], [22.289194, 12.450763, 18.614265], [21.169481, 11.330728, 20.771815], [21.533387, 9.814248, 12.039349], [20.390699, 8.691635, 14.189921], [19.239409, 7.588397, 16.397351], [21.545051, 9.794539, 18.61311], [20.405421, 8.674109, 20.736301], [20.357488, 14.425888, 12.027818], [19.245884, 13.309759, 14.197937], [18.10087, 12.212636, 16.403553], [20.37085, 14.424857, 18.610056], [19.239529, 13.316141, 20.79156], [19.633734, 11.753078, 12.027547], [18.494366, 10.665333, 14.201333], [17.333099, 9.571982, 16.407488], [19.634475, 11.784436, 18.609335], [18.512348, 10.680915, 20.761573], [18.843001, 9.09632, 12.046825], [17.703947, 8.020691, 14.199469], [16.558652, 6.93053, 16.405033], [18.871695, 9.140395, 18.603069], [17.724036, 8.06282, 20.740756], [17.728764, 13.747846, 12.039569], [16.580051, 12.653535, 14.20081], [15.424339, 11.557791, 16.411456], [17.713927, 13.745913, 18.608676], [16.547861, 12.652669, 20.76974], [16.96686, 11.090141, 12.071327], [15.80257, 10.01325, 14.208834], [14.654297, 8.912934, 16.41098], [16.958154, 11.117052, 18.616508], [15.817858, 10.034769, 20.784835], [16.156483, 8.465371, 12.072254], [15.021497, 7.360717, 14.201927], [13.889355, 6.260775, 16.401621], [16.177764, 8.478241, 18.616103], [15.037073, 7.37971, 20.772342], [15.079082, 13.100779, 12.046786], [13.896414, 12.015839, 14.201912], [12.751687, 10.902388, 16.41174], [15.032552, 13.095358, 18.614259], [13.867459, 12.004546, 20.779685], [14.286023, 10.478881, 12.071659], [13.126616, 9.365599, 14.201507], [11.985416, 8.248388, 16.400623], [14.276176, 10.455638, 18.623946], [13.142938, 9.322437, 20.778327], [13.488757, 7.83957, 12.047526], [12.36422, 6.703061, 14.190185], [11.220973, 5.599744, 16.39798], [13.507735, 7.796625, 18.612589], [12.350837, 6.673241, 20.758441], [10.840102, 7.147637, 12.018391], [9.693397, 6.047062, 14.189448], [8.54477, 4.949004, 16.406319], [10.840374, 7.135646, 18.602236], [9.66586, 6.050025, 20.738218]]}}], "run_times": ["r²SCAN equation of state in the DFT code, 2 runs (1 atoms): 7 to 14 s each on 16 vCPUs (AMD EPYC, Intel Xeon).", "search for the joint's structure with the learned potential PET-OMat (125 atoms): 47 s on 16 vCPUs (AMD EPYC).", "r²SCAN relaxation (125 atoms): 644 s on 60 vCPUs (AMD EPYC).", "r²SCAN energy of the strained crystal, 4 runs (1 atoms): 8 to 44 s each on 16 vCPUs (AMD EPYC, Intel Xeon).", "r²SCAN relaxation, 2 runs (8 atoms): 13 to 14 s each on 16 vCPUs (AMD EPYC, Intel Xeon)."]}